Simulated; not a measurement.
{"formula": "Pd5Au6Zn", "space_group": "Immm", "property": "orbital make-up of the electronic states", "method": {"name": "r²SCAN, with Löwdin's projections of the states", "program": "our DFT code", "known_error": "In our tests on 61 crystals, our DFT code and VASP agreed within 0.05 eV on a centre and 1 point on a share nine times in ten, but another choice of orbitals often changes a share by 10 to 60% of itself, and typically moves a centre by 0.1 eV, or by 0.3 for an early metal's d and 0.7 for a metal's p."}, "notes": ["Our DFT code projects the states on free atoms' orbitals, made orthogonal by Löwdin's method, and our own script averages over energy, so counts and shares are approximate.", "A shell's centre is the mean energy of the middle 80% of its filled states, over all its element's atoms, and its marks are the means around their 10% and 90% points. Its count includes its share of the bonds, so a formally empty shell has one too.", "In our tests against measurement (in arXiv:1505.05245 and arXiv:2007.11150), r²SCAN put the d states of Zn and Cd 1.6 to 3.2 eV too high.", "Energies are from the Fermi level, and states are counted down to −12 eV, or −17 for Zn 3d. A shell may have gaps between its marks, so its centre is a mean and needn't be a level. Weight in a distant band can pull a mark far out, and the centre too.", "Densities of states are of both spins, and are converged to about 5%, except beside narrow peaks and in dips. Those at the Fermi level are averaged over about 0.1 eV, so beside a steep edge they take in its tail.", "These states are calculated without spin–orbit coupling, which would split Au 5d."], "caution": "Some of these results are doubtful; see the notes after them.", "structure": {"cell": {"a": 4.04, "b": 7.903, "c": 12.078}, "sites": [["Pd", "2a", 0, 0, 0], ["Pd", "4i", 0, 0, 0.3423], ["Pd", "4j", 0.5, 0, 0.1698], ["Au", "4h", 0, 0.2543, 0.5], ["Au", "8l", 0, 0.2491, 0.1666], ["Zn", "2d", 0.5, 0, 0.5]], "relaxed_in": "r²SCAN", "starting_structure": "a calculated one from the Alexandria database"}, "values": {"filled_shells": {"Pd 4d": {"electrons_per_atom": 9.5, "centre_eV": -2.17, "lower_mark_eV": -4.9, "upper_mark_eV": -0.7}, "Au 5d": {"electrons_per_atom": 9.7, "centre_eV": -4.23, "lower_mark_eV": -5.9, "upper_mark_eV": -1.7}, "Zn 3d": {"electrons_per_atom": 10.0, "centre_eV": -7.39, "lower_mark_eV": -7.5, "upper_mark_eV": -6.5}}, "states_at_the_fermi_level_per_eV_per_atom": 0.31, "mean_states_per_eV_per_atom_in_ranges_from_the_fermi_level": {"−1.5 to 0 eV": 1.31, "−0.3 to 0 eV": 0.4, "0 to 0.3 eV": 0.33, "0 to 1.5 eV": 0.28}, "shares_at_the_fermi_level_percent": {"Pd 4d": 39, "Au 5d": 18, "the rest": 42}, "states_at_the_fermi_level_per_eV_per_atom_of_its_element": {"Pd 4d": 0.29, "Au 5d": 0.11, "Zn 3d": 0.003}}, "ground_state": {"method": "r²SCAN", "program": "our DFT code", "energy_above_hull_meV_per_atom": 29, "magnetic_order": "none"}, "notes_on_the_results": {"notes": ["Within 1.5 eV of the Fermi level the density of states, per eV and atom and averaged over about 0.1 eV, is highest (1.87) at −1.15 eV. Within 1.5 eV of the Fermi level it is lowest (0.23) at +0.90 eV.", "The rest of the states lies in shells that aren't named, such as most elements' outer s, or in no orbital, as between the atoms. At the Fermi level it is so large that the named shells are a poor description. Most metals' empty p shells aren't projected on, so their neighbours' counts and shares take in part of that weight."]}, "run_times": {"this_property": ["Our DFT code, r²SCAN single point with density of states (12 atoms, 10×10×10 k-mesh, 18×18×18 k-mesh for the density of states): 2.0 min on 16 vCPUs (Intel Xeon)."]}}